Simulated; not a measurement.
{"fragment": "RuO3", "formula": "RuO3", "covered_by": "O*, 18 in the cell, or 16.7 a nm²", "face": "RuAl(100)", "about": "Part of a network of reactions for the thermal atomic layer deposition of RuAl on itself. The slab was cut from the crystal at rev-vdW-DF2's lattice (a = 2.993 Å), and is 8.8 Å thick, with its lowest 57% of atoms held and Al outermost. In rev-vdW-DF2 it had the lowest surface energy of 8 endings of 5 low-index faces that aren't polar, each in its smallest cell, at chemical potentials midway between those of the film's equilibria with its two neighbouring solids. In rev-vdW-DF2's tests of this slab with Cl, CO and an adatom, a finer k-mesh than the energies' moved an energy of adsorption by up to 0.02 eV (0.9%), a wider cell (where the site was the same) by 0.02 eV (0.9%), and more held layers by 0.02 eV (1.2%), where the percentages are of those energies' mean size.", "method": "Plane-wave PAW DFT in our DFT code. rev-vdW-DF2 made the structures and vibrations, from starts that learned potentials proposed, and r²SCAN+rVV10, optB88-vdW and RPBE are single points on those structures. optB88-vdW is close kin to rev-vdW-DF2, so their agreement shows little. RPBE has no dispersion, so it binds large fragments too weakly, to the slab and to each other. A star marks what is adsorbed. Energies are electronic, with no zero-point energy unless they say so. PET-MAD ran with D3 dispersion. The slab is Al48Ru36, with its lowest 48 atoms held, in a cell of 1.07 nm² by 25 Å, with a dipole correction. Its k-mesh is 2×2 shifted for structures and 3×3 for energies, which are extrapolated from a Gaussian smearing of 0.2 eV. Each energy had a search for lower electronic states. rev-vdW-DF2's also tested for a magnet, and the other methods have spin only where it found one. In a bond or a structure the slab's atoms are marked (s) and the layer's (l), and z is from the slab's highest atom under the layer alone. Atoms count as bonded within 1.22 times the sum of their covalent radii plus 0.1 Å, and hollows of different stacking aren't told apart. Wavenumbers are with the slab held still, so by the reduced mass the stretch of a bond to one of its atoms is too low, by up to about half where that atom is much the lighter. The layer is held still too, so the stretch of a heavy atom's bond to one of its light atoms can be several times too low. The layer's copies are spectators, and whatever the equation names is added to them. Every structure has that same count, which stay whole on the slab but are arranged anew, and its energy is taken against the layer alone, as its own search arranged it, which needn't be the lowest way. What is added can squeeze the spectators into the rest of a small cell, which can cost more than on a wide face at this coverage. Only a metal atom that is added, bare or in a complex, may bond to spectators, and not if one of its ligands is their like. Any other bond to one counts as another species, and so as another step. Whether such a layer would form, or last at a process's temperature, isn't tested here.", "the_layer_alone_in_rev-vdW-DF2": {"copies_by_their_bonds": {"O to 2 Al and 2 Ru": 6, "O to 2 Al": 6, "O to 3 Al and 1 Ru": 6}, "copies_under_a_slab_atom": 6, "it_rebuilds_the_face": "It moves atoms of the slab by up to about 1.1 Å."}, "known_errors": ["Against 9 binding energies of H, O and small molecules on Ru, Rh and Ir, derived from measurements, the mean absolute error was 0.33 eV (29% of the mean size) in rev-vdW-DF2, 0.49 (43%) in r²SCAN+rVV10, 0.33 (29%) in optB88-vdW and 0.29 (25%) in RPBE. In rev-vdW-DF2, all of them were too strong. RPBE's error is mostly that of NH₃ and two alkanes, which it binds too weakly or not at all. In rev-vdW-DF2, 7 differences between them of over 0.2 eV (0.61 on average) were 25% off, and 100% had the right sign. So rev-vdW-DF2 missed our pass mark (0.2 eV and 25%, with differences under 50% off and 85% right in sign). Trends between faces are barely tested. No measured case had a halogen, a precursor or a large ligand, or was on Mo or a compound.", "In all 26 whole reactions that were checked against tabulated enthalpies (of metal halides, carbonyls and RuO₄), all four methods put the way from the gaseous precursor to the film too far uphill, by a mean 1.6 to 1.9 eV a molecule (47% to 57% of the mean size). Their spread doesn't show this error, and how it's shared among the steps is unknown.", "That check is of clean faces. Among spectators only two values were checked, water's binding among O on Ru and CO's barrier to burning among O on Rh (with 0.44 of a layer, against the measured 0.5), and the mean absolute error was 0.18 eV (20% of the mean size) in rev-vdW-DF2, 0.33 (37%) in r²SCAN+rVV10, 0.18 (21%) in optB88-vdW and 0.27 (30%) in RPBE. These are too few for a pass.", "A lower arrangement may exist. A fragment that is no step's reactant has seldom had such a start.", "Of 161 random states and tops on covered faces, a search twice as long from another seed found one lower by over 0.1 eV for 29 (18%), by 1.12 eV at most, and only a higher one for 25. It found one for 1 of the 2 that had none.", "In 14 random cases with no spin in the narrower cells, VASP's r²SCAN+rVV10 gave the saddles' heights over their two ends within 0.008 eV of this program's on average (1.0% of their mean size), and 0.04 eV at worst."], "search": "The learned potential PET-MAD relaxed 56 starts, and then 32 changes to the lowest. Some were set aside, as one of the slab's atoms left its site (31 starts); two spectators came within bonding distance (18 starts); it bonded to a spectator (6 starts). Another learned potential relaxed the lowest again. DFT relaxed 3 of the proposed structures.", "reaction": "RuO3(g) → RuO3*", "its_energy_eV": {"clean": {"rev-vdW-DF2": -6.58, "r²SCAN+rVV10": -6.9, "optB88-vdW": -6.79, "RPBE": -5.32}}, "in_rev-vdW-DF2": {"bonded": "Ru to 4 Al; O to 2 Al; O to 1 Al", "bonded_on_the_clean_face": "Ru to 4 Al and 1 Ru; O to 2 Al (×2); O to 1 Al", "bonds_to_the_slab_Å": {"Ru1–Al(s)": [2.5, 2.87, 3.13, 3.14], "O2–Al(s)": [1.81, 1.82], "O4–Al(s)": [1.78]}, "own_bonds_Å": {"Ru1–O2": 2.0, "Ru1–O3": 1.65, "Ru1–O4": 1.83}, "bader_charge_e": -2.14, "bader_charges_e": {"Ru1": 0.97, "O2": -1.44, "O3": -0.55, "O4": -1.12}, "work_function_eV": {"the_layer_alone": 5.56, "with_it": 6.13}, "moment_of_the_cell_μB": 0.29, "to_the_nearest_spectators_Å": ["O2–O(l) 2.72", "O4–O(l) 2.78", "O2–O(l) 2.83"], "structure_Å": "Ru1 0.00 0.00 1.82; O2 1.24 1.38 1.07; O3 -0.94 0.27 3.15; O4 0.81 -1.59 1.42; Al(s) 0.05 2.17 -0.04; Al(s) 2.43 0.60 -0.06; Al(s) -1.78 -0.15 0.07; Al(s) 1.18 -2.02 -0.27; O(l) 1.21 3.41 -0.74; O(l) 2.94 -2.59 -0.04; O(l) 3.55 -0.23 0.94"}, "doubts": ["Some of these results are doubtful; see the notes after them."], "notes_on_the_results": {"doubts": ["RuO3*, with the layer, moves an atom of the slab by about 1.77 Å, so it doesn't simply lie on the face as that was cut.", "In rev-vdW-DF2 1 of 3 starts of RuO3* didn't stay as they were. The lowest of those moved an atom of the surface by 2.4 Å, 0.07 eV below the given state, which may be short-lived."]}, "run_times": ["a search for a fragment's layers with the learned potential PET-MAD (109 atoms): 3,048 s on 16 vCPUs (AMD EPYC).", "anneals by molecular dynamics, and relaxations with a learned potential, and not DFT (102 atoms): 70 s on one shared H100.", "relaxations with a learned potential, and not DFT, 2 runs (102 to 106 atoms): 1 to 2 s each on one shared H100.", "rev-vdW-DF2 relaxation of a slab in our DFT code, 5 runs (102 to 106 atoms): 47 to 1,158 s each on 16 vCPUs (AMD EPYC, Intel Xeon).", "rev-vdW-DF2 single point on a slab in our DFT code, with a search for lower electronic states, 4 runs (102 atoms): 36 to 838 s each on 16 vCPUs (AMD EPYC, Intel Xeon).", "a search for a fragment's poses with the learned potential PET-MAD (88 atoms): 302 s on 16 vCPUs (AMD EPYC).", "a search for a fragment's poses among spectators with the learned potential PET-MAD (106 atoms): 723 s on 16 vCPUs (AMD EPYC).", "a search for spectators' places around a held fragment with the learned potential PET-MAD (106 atoms): 604 s on 16 vCPUs (AMD EPYC).", "r²SCAN+rVV10 single point on a slab in our DFT code, with a search for lower electronic states, 2 runs (102 atoms): 131 to 142 s each on 16 vCPUs (AMD EPYC).", "optB88-vdW single point on a slab in our DFT code, with a search for lower electronic states, 2 runs (102 atoms): 35 to 120 s each on 16 vCPUs (AMD EPYC, Intel Xeon).", "RPBE single point on a slab in our DFT code, with a search for lower electronic states, 2 runs (102 atoms): 28 to 42 s each on 16 vCPUs (AMD EPYC, Intel Xeon).", "rev-vdW-DF2 single point on a slab in our DFT code, with a search for lower electronic states (106 atoms): 1,086 s on 32 vCPUs (Intel Xeon).", "rev-vdW-DF2 force constants of an adsorbate by finite differences in our DFT code (106 atoms): 1,393 s on 16 vCPUs (Intel Xeon).", "r²SCAN+rVV10 single point on a slab in our DFT code, with a search for lower electronic states (106 atoms): 815 s on 32 vCPUs (AMD EPYC).", "optB88-vdW single point on a slab in our DFT code, with a search for lower electronic states (106 atoms): 418 s on 32 vCPUs (AMD EPYC).", "RPBE single point on a slab in our DFT code, with a search for lower electronic states (106 atoms): 317 s on 32 vCPUs (AMD EPYC)."]}